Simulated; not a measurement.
{"property": "XPS core-level shifts at a defect", "host": "zinc-blende GaAs", "formula": "GaAs", "space_group": "F-43m", "defect": "C on a site of As next to Ga on a site of As", "symbol": "C_As–Ga_As(-1)", "charge": -1, "series": ["Core-level shifts of C in zinc-blende GaAs", "Core-level shifts of the host's atoms around a guest on a site of As next to Ga on a site of As in zinc-blende GaAs"], "method": "Every value is calculated by DFT, and not measured, in the plane-wave PAW program VASP 6.6.1. The cell has 216 sites, on a lattice from r²SCAN in our DFT code, with one mean-value k-point, a cutoff of 410 eV, a finer grid for the density than usual and the PAW files As_GW, C and Ga_GW. The Ga that gets a hole has Ga_d_GW instead, whose d shell is in the valence, both with the hole and without, but not in the relaxation or the table of atoms. The start is the lowest state of this charge in an earlier search of many sites, shapes and spins, in r²SCAN and HSE06. Its relaxation is in the meta-GGA r²SCAN, as a closed shell. That state's bonds, charges and core levels are used to choose at most three atoms, within 5.5 Å of the defect. On that structure, r²SCAN, the screened hybrid HSE06 and the GGA PBEsol give each one's binding energy as the difference of two total energies (ΔSCF), without and with a whole core hole. Its electron leaves the cell, the valence electrons relax, and the atoms and the other core electrons are held. The hole has no spin, and there is no spin–orbit coupling. Such an energy holds a constant of the PAW file, so only its shift is given, from a reference in the same supercell. Our own code aligns each cell with the perfect one by its far atoms' core levels, and takes out the potential of a charged defect's images, as Kumagai and Oba's point charges (Phys. Rev. B 89, 195205) in the crystal's calculated static permittivity. Bader charges are from critic2, with the smooth valence density summed in the whole density's basins, so they can differ from all-electron ones. The warm-ups start from neutral atoms' density, which in a charged cell draws a harmless warning from VASP's mixer (BRMIX).", "definitions": "A positive shift is to a higher binding energy. It's that between two peaks of one sample, with one Fermi level, in the limit of few defects. A defect that moves the Fermi level also moves all the peaks together, which isn't counted. A charged defect's own potential is counted, with no screening by free carriers or by a nearby defect of the other sign. The initial-state part is from the Kohn–Sham core level in the ground state, and the screening part is the rest, which is negative where the electrons screen the hole better than at the reference. The final state is the one that an SCF with a closed shell reached, and there are no satellites, widths or intensities. Few atoms lie beside a dilute defect, so a shift doesn't show that its peak could be seen. A small v is a vacancy.", "lab_check": "This method missed its lab check, whose mark was a mean miss of 25%. On 36 shifts of a host's atom with one or two known bonds changed, r²SCAN's mean miss was 0.63 eV, or 56% of the measured shifts' mean size (59% in HSE06 and 52% in PBEsol). Of the 34 that were measured at 0.3 eV or more, it gave 33 the right sign and 1 almost no shift, but it gave the smaller shift of Si–H in silicon the wrong sign. All are lines of O, C, Si, Ge or As, so no metal's line was checked, and none was measured at a lone defect in a bulk crystal. They are of the same bond at a surface, at an interface or in a film, where its strain, screening and charge differ. Our shift was too large in 13 of the 14 where our defect was charged (mostly O–H), and too small in 15 of the 22 where it was neutral. On 6 shifts between two forms of a guest, mostly in heavily doped or implanted samples, r²SCAN's mean miss was 2.55 eV (89%), with every sign right. Most of that miss is from two shifts in SiO₂ between forms of opposite charge, which it made about 2.5 times too large.", "known_error": "In our tests in r²SCAN, a cell about twice as large moved 35 shifts at 16 charged defects by a mean 0.02 eV (1.5% of their mean size) and at most 0.08, and 12 shifts at 6 neutral ones by a mean 0.04 eV (6%) and at most 0.15, at a deep defect in silicon. A cutoff of 600 eV with harder PAW files for the light elements moved 20 shifts by a mean 0.01 eV (0.7%). Like atoms' core levels in the perfect cells differ by up to 0.04 eV, and mostly by under 0.01, so a shift of under 0.1 eV means little. Searching 61 defects again, with three times the random moves, found a lower state at 7 of their 183 stable charges (4%).", "notes": ["With one k-point, atoms that should be alike beside a deep defect in silicon can differ in their places and shifts, and the most shifted of them is the one given. This host's narrow gap probably gives it the same error.", "This PAW file for As freezes the shallow 3d shell that holds the hole, which can put its shifts off, above all beside O or F. "], "lines": [{"line": "C 1s", "atom": "C1", "which": "the defect's own C", "neighbours_in_r²SCAN": "4 Ga at 2.00 to 2.07 Å", "Bader_charge_in_r²SCAN_e": -1.24, "against": "the line of C_As(-1) in the same crystal", "note": "With the hole the far atoms feel only part of the charge that they do of a hole in the perfect crystal (73% in PBEsol). So some charge may have fallen towards that hole, or another final state may lie close by, and this shift is less sure.", "shift_eV": {"r²SCAN": 0.12, "HSE06": 0.15, "PBEsol": 0.09}, "agreement_between_methods": "The three methods don't settle the sign, as at least one is within 0.1 eV of zero. They span 0.06 eV, or 50% of their mean size.", "parts_in_r²SCAN_eV": {"initial_state": 0.17, "screening": -0.05}, "alignment_and_images_included_in_r²SCAN_eV": 0.0, "reference_sites_in_r²SCAN": [{"neighbours": "4 Ga at 2.05 Å", "Bader_charge_e": -1.24}]}, {"line": "Ga 2p", "atom": "Ga2", "which": "part of the defect itself, on no site of Ga's own or sharing one", "neighbours_in_r²SCAN": "4 Ga at 2.37 to 2.96 Å", "Bader_charge_in_r²SCAN_e": 0.0, "against": "the line of Ga in the perfect crystal", "no_value": {"r²SCAN": "With the core hole, the far atoms feel about half of the usual charge or less, by a rough test of ours. So unless a filled defect level is only polarised, the valence band may have given the defect much of an electron, leaving a hole spread over the cell, whose energy this cell can't give."}}, {"line": "As 3d", "atom": "As17", "which": "of the As at and around the defect, the one with the largest initial-state shift, which is on or near a site of its own, 3.9 Å from the nearest part of the defect", "neighbours_in_r²SCAN": "4 Ga at 2.45 to 2.51 Å", "Bader_charge_in_r²SCAN_e": -0.68, "against": "the line of As in the perfect crystal", "shift_eV": {"r²SCAN": -0.39, "HSE06": -0.39, "PBEsol": -0.37}, "agreement_between_methods": "The three methods agree on the sign. They span 0.02 eV, or 5% of their mean size.", "parts_in_r²SCAN_eV": {"initial_state": -0.36, "screening": -0.03}, "alignment_and_images_included_in_r²SCAN_eV": -0.2, "reference_sites_in_r²SCAN": [{"neighbours": "4 Ga at 2.45 Å", "Bader_charge_e": -0.67}]}], "structure_in_r²SCAN": {"shape": "One C lies on a 4-fold site of As, with 4 Ga at 2.00 to 2.07 Å. One Ga lies on a 4-fold site of As, with 4 Ga at 2.37 to 2.96 Å. Those two atoms are 4.21 Å apart.", "largest_force_eV_per_Å": 0.03, "triplet_above_the_closed_shell_at_this_structure_and_k_point_eV": 0.44, "nearest_and_most_shifted_atoms": {"columns": "atom, x, y and z (Å from the defect's middle), Bader charge (e), and initial-state shift (eV; As 3d, C 1s and Ga 2p) from its own site in the perfect crystal, or for one of the defect's own atoms from its reference. The initial-state shifts of Ga are rough here, with the d shell frozen, which has moved them by up to 0.6 eV, or more than their size", "rows": ["C1 -1.488 -0.002 -1.488 -1.24 +0.17", "Ga2 1.488 0.002 1.488 +0.00 -1.01", "Ga3 -0.402 -1.277 -0.402 +0.71 +0.12", "Ga4 -0.258 1.168 -2.654 +0.82 -0.27", "Ga5 -2.654 1.168 -0.259 +0.82 -0.27", "Ga6 -2.668 -1.221 -2.668 +0.80 -0.19", "Ga7 2.804 -1.470 2.804 +0.44 -0.86", "Ga8 2.739 1.268 -0.124 +0.44 -0.74", "Ga9 -0.125 1.268 2.739 +0.44 -0.74", "As10 1.358 2.728 4.180 -0.65 -0.16", "As11 4.180 2.728 1.358 -0.65 -0.16", "As12 -1.436 2.730 -4.223 -0.68 -0.26", "As13 -4.223 2.730 -1.436 -0.68 -0.26", "As14 -4.225 -0.044 -4.225 -0.67 -0.22", "As15 4.246 -0.071 4.246 -0.66 -0.26", "As16 -1.451 -2.803 -4.203 -0.68 -0.20", "As17 1.324 2.727 -1.489 -0.68 -0.36", "As18 -1.489 2.727 1.324 -0.68 -0.36", "As19 4.268 -0.052 -1.493 -0.67 -0.31", "As20 -1.493 -0.052 4.268 -0.67 -0.31"]}, "references": {"C_As(-1)": "One C lies on a 4-fold site of As, with 4 Ga at 2.05 Å."}, "primitive_cell_Å": ["2.8340 -2.8341 0.0000", "-2.8340 0.0000 -2.8340", "2.8340 2.8341 0.0000"], "supercell_matrix": [[3, 6, 3], [3, 0, 3], [3, 0, -3]], "nearest_image_Å": 17}, "run_times": ["r²SCAN relaxation in VASP, with core levels and a triplet's single point, 2 runs (216 atoms): 997 to 2,317 s each on 16 vCPUs (AMD EPYC).", "r²SCAN relaxation of the perfect cell in VASP, with core levels (216 atoms): 655 s on 16 vCPUs (AMD EPYC).", "r²SCAN single point in VASP, and its Bader charges in critic2, 3 runs (216 atoms): 688 to 976 s each on 16 vCPUs (AMD EPYC).", "r²SCAN single points without a core hole and with each, in VASP, from a semilocal warm-up, 5 runs (216 atoms): 730 to 1,578 s each on 16 vCPUs (AMD EPYC, Intel Xeon).", "HSE06 single point without a core hole, in VASP, from a semilocal warm-up, 3 runs (216 atoms): 1,531 to 2,129 s each on 16 vCPUs (AMD EPYC, Intel Xeon).", "HSE06 single point with a core hole, in VASP, from a semilocal warm-up, 4 runs (216 atoms): 2,142 to 2,328 s each on 16 vCPUs (AMD EPYC).", "PBEsol single points without a core hole and with each, in VASP, from a semilocal warm-up, 3 runs (216 atoms): 564 to 959 s each on 16 vCPUs (AMD EPYC, Intel Xeon).", "PBEsol single point without a core hole, in VASP, from a semilocal warm-up (216 atoms): 140 s on 16 vCPUs (Intel Xeon)."]}